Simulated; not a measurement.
{"formula": "AgCl", "space_group": "Fm-3m", "property": "a calculation that gave no result", "of": "the paramagnet's gap, local moments and mass enhancement, from its d electrons' repulsion", "method": {"name": "DFT+DMFT, starting from the crystal as relaxed in r²SCAN", "program": "Quantum ESPRESSO 7.5", "settings": {"double_counting": "following", "kelvin": 600, "anion_u": true}, "in_general": "Dynamical mean-field theory solves open d shells' density–density repulsion by quantum Monte Carlo, without magnetic order, spin–orbit coupling or correlations between atoms. It starts from DFT, with a fixed U lowering anions' p levels. U is from linear response (±0.5 eV), and J 70% of the atom's. Gaps are mostly within 1 eV of measurement (Fe₂O₃'s is nearly doubled), γ within about threefold. Some Mott insulators stay metallic. Its bands are r²SCAN's, or PBEsol's if that loop fails, lets a d count run away or loses a high spin. In our tests its gaps on r²SCAN's and PBEsol's bands differed by up to about 0.8 eV, either way. On r²SCAN's its γ was lower in 9 of 10 metals, typically by 15%, and so further below measurement in 8. On r²SCAN's bands over a third of the high-spin oxides of Mn, Fe and Co didn't settle, and so got no values. On PBEsol's, the fluoride MnF₂'s gap is 2 to 4 eV too narrow. Quantum ESPRESSO gives the bands and U. TRIQS gives the orbitals and lattice sums, and w2dynamics the Monte Carlo, which TRIQS repeats. Our own scripts run the loop, fit the self-energy, and derive gaps, masses and γ."}, "notes": ["Its times may leave out other runs that it had begun."], "structure": {"cell": {"a": 5.545}, "sites": [["Ag", "4a", 0, 0, 0], ["Cl", "4b", 0.5, 0.5, 0.5]], "relaxed_in": "r²SCAN", "starting_structure": "a measured one from the Crystallography Open Database"}, "notes_on_the_results": {"notes": ["In PBEsol without spin, the d shell of Ag has under 0.25 states in the nearest 1.5 eV of the filled bands or of the empty ones. That is this method's cut-off, so it finds no open shell to correlate."]}, "run_times": {"this_calculation": ["Quantum ESPRESSO, PBEsol ground state with its orbital projections (2 atoms): 5 s on 16 vCPUs (Intel Xeon)."]}}